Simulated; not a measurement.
{"formula": "NaIn2UCl6", "space_group": "R3", "property": "band gap", "method": {"name": "HSE06, without phonons or spin–orbit coupling", "program": "dft", "known_error": "We have no test on such magnets, and in our tests on four magnetic dioxides of actinides HSE06 missed the measured gap by 0.3 eV on average."}, "notes": ["The least direct gap is taken within one spin.", "Spin–orbit coupling, which is left out, splits the 5f bands of uranium, and may change this gap markedly.", "Coordinates of k are in the reciprocal axes of the conventional cell.", "The remaining notes are on the crystal's structure and ground state.", "The ground state's moments on uranium are the spins alone, without the orbital moments that spin–orbit coupling brings. The real moments on uranium, and their order, may be quite different, or they may vanish.", "r²SCAN+U can choose the wrong magnetic order, or give one to a crystal that really has none."], "caution": "The crystal's structure or ground state is in some doubt; see the notes after the results.", "values": {"band_gap_eV": 2.67, "gap_type": "indirect", "valence_top_at": "zone-boundary point k = (0, 0, 1.5)", "conduction_bottom_at": "zone-boundary point k = (0, 0.5, 1)", "least_direct_gap_eV": 2.7, "least_direct_gap_at": "zone-boundary point k = (0, 0.5, 1)", "band_gap_with_spin_orbit_eV": null, "sizes_of_the_largest_moments_within_atomic_spheres_μB": {"U": 2.71}}, "structure": {"cell": {"a": 7.649, "c": 18.598}, "sites": [["Na", "3a", 0, 0, 0], ["In", "3a", 0, 0, 0.2188], ["In", "3a", 0, 0, 0.7228], ["U", "3a", 0, 0, 0.5036], ["Cl", "9b", 0.017, 0.5866, 0.7637], ["Cl", "9b", 0.0258, 0.4284, 0.2656]], "relaxed_in": "r²SCAN+U (U = 1 eV on uranium)", "starting_structure": "a calculated one from the Alexandria database"}, "ground_state": {"method": "r²SCAN+U", "program": "dft", "energy_above_hull_meV_per_atom": 39, "band_gap_eV": 2.11, "band_gap_with_spin_orbit_eV": 1.86, "magnetic_order": "ferromagnetic", "kind_of_order_is_decided_in_this_method": false}, "notes_on_the_results": {"notes": ["Both edges belong to the majority spin.", "HSE06 with spin–orbit coupling isn't set up here for magnets. The change that the coupling makes in r²SCAN+U would leave a gap of 2.42 eV, but what it does to this partly filled shell there needn't hold in HSE06.", "The remaining notes are on the crystal's structure and ground state.", "The magnetic order is undecided, since the lowest states are too close to rank with confidence. The spins lie 7.6 Å or more apart and hardly couple, so they would be paramagnetic at all but the lowest temperatures."]}, "run_times": {"this_property": ["HSE06 single point with band energies, 2 runs (10 atoms, 3×3×3 k-mesh, bands at 3 k-points, spin-polarised): 2.3 to 3.4 min each on 16 vCPUs (Intel Xeon).", "PBEsol+U single point, 3 runs (10 atoms, 2×2×2 k-mesh, spin-polarised): 12 to 92 s each on 4 vCPUs (Intel Xeon), summing to 2.4 min.", "PBEsol+U search for the lowest filling of the orbitals (10 atoms, 2×2×2 k-mesh, spin-polarised, light settings): 2.1 min on 4 vCPUs (Intel Xeon).", "Together these used 1.8 vCPU-hours."]}}